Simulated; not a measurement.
{"step": "Ni(iPr-dad)* → Ni* + iPr-dad*", "abbreviations": {"iPr-dad": "1,4-diisopropyl-1,4-diazabutadiene, C8H16N2"}, "face": "NiSi₂(111)", "about": "Part of a network of reactions for the thermal atomic layer deposition of NiSi2 on itself. The slab was cut from the crystal at rev-vdW-DF2's lattice (a = 5.437 Å), and is 10.9 Å thick, with its lowest 50% of atoms held and Si outermost. In rev-vdW-DF2 it had the lowest surface energy of 18 endings of 9 low-index faces that aren't polar, each in its smallest cell, at chemical potentials midway between those of the film's equilibria with its two neighbouring solids. In rev-vdW-DF2's tests of this slab with Cl, CO and an adatom, a finer k-mesh than the energies' moved an energy of adsorption by up to 0.02 eV (2.5%), a wider cell (where the site was the same) by 0.009 eV (1.1%), and more held layers by 0.01 eV (1.2%), where the percentages are of those energies' mean size.", "method": "Plane-wave PAW DFT in our DFT code. rev-vdW-DF2 made the structures and vibrations, from starts that learned potentials proposed, and r²SCAN+rVV10, optB88-vdW and RPBE are single points on those structures. optB88-vdW is close kin to rev-vdW-DF2, so their agreement shows little, and RPBE has no dispersion, so it binds large fragments too weakly. A star marks what is adsorbed. Each fragment is alone in its cell on a clean face, where a film that grows is crowded and rough. Energies are electronic, with no zero-point energy unless they say so. The slab is Ni48Si96, with its lowest 72 atoms held, in a cell of 1.54 nm² by 30 Å, with a dipole correction. Its k-mesh is 2×2 shifted for structures and 2×2 shifted for energies, which are extrapolated from a Gaussian smearing of 0.2 eV. Each energy had a search for lower electronic states. rev-vdW-DF2's also tested for a magnet, and the other methods have spin only where it found one. Wavenumbers are with the slab held still, so by the reduced mass the stretch of a bond to one of its atoms is too low, by up to about half where that atom is much the lighter. Reactants and products are each at their lowest found, and apart, from runs that aren't among those timed here. Atoms count as bonded within 1.22 times the sum of their covalent radii plus 0.1 Å, and hollows of different stacking aren't told apart.", "search": "The learned potential PET-MAD began 64 scans, and refined the lowest, which it also tried at 24 other places. Another learned potential climbed from 32 copies of the lowest tops. DFT tried 3 of the lowest paths, and a lower one may exist. Moves between sites and conformers are taken to be faster than the step. One calculator jumped between all these structures, which is the likely cause of any warning on its trajectory's energy.", "known_errors": ["Against 15 barriers of small molecules on Ru, Rh, Ir and NiAl, derived from measurements (three are those of functionals that match molecular beams, one of them RPBE), the mean absolute error was 0.41 eV (46% of the mean size) in rev-vdW-DF2, 0.50 (55%) in r²SCAN+rVV10, 0.35 (39%) in optB88-vdW and 0.16 (18%) in RPBE. On average rev-vdW-DF2 put the 7 from the gas 0.56 eV (77%) too low, the 5 splittings on the surface 0.29 eV (31%) too low and the 3 recombinations 0.28 eV (22%) too high. In rev-vdW-DF2, 29 differences between them of over 0.2 eV (0.87 on average) were 58% off, and 86% had the right sign. So rev-vdW-DF2 missed our pass mark (0.2 eV and 25%, with differences under 50% off and 85% right in sign). RPBE met it. Trends between faces are barely tested. No measured case had a halogen, a precursor or a large ligand, or was on Mo or a silicide.", "In all 26 whole reactions that were checked against tabulated enthalpies (of metal halides, carbonyls and RuO₄), all four methods put the way from the gaseous precursor to the film too far uphill, by a mean 1.6 to 1.9 eV a molecule (47% to 57% of the mean size). Their spread doesn't show this error, and how it's shared among the steps is unknown.", "A random 162 steps were searched again on PET-MAD alone, about three times as hard and from another seed. In rev-vdW-DF2 its top was over 0.1 eV lower (about 14% of a typical barrier) in 24, and that much higher in 11. Only 10 of the lower ones were converged saddles that lead to the products, and those were at most 0.5 eV lower.", "As a test of the program alone, VASP made r²SCAN+rVV10 single points on the same structures for 1099 steps of smaller fragments without spin. Its barriers differed from our DFT code's by a mean 0.004 eV (0.6% of their mean size), and by at most 0.03."], "outcome": "The top is a saddle that was converged on DFT's forces, with a negative curvature along its mode. DFT relaxations from its two sides gave the structures before and after it. Those could stop at 0.05 eV/Å, so either may be a shelf and no true minimum.", "top_above_the_reactants_eV": {"rev-vdW-DF2": 0.65, "r²SCAN+rVV10": 0.77, "optB88-vdW": 0.61, "RPBE": 0.46, "range": "0.31 eV, 50% of their mean size (0.16 eV without RPBE)"}, "reaction_energy_eV": {"rev-vdW-DF2": -0.31, "r²SCAN+rVV10": -0.31, "optB88-vdW": -0.37, "RPBE": -0.56, "range": "0.25 eV, 65% of their mean size (0.06 eV without RPBE)", "signs": "agree"}, "rates": {"about": "By transition-state theory, at kT/h over the highest in free energy of the top and the two sides, with no tunnelling, diffusion or count of equivalent paths. Where two fragments meet, a constant is per site, and is to be multiplied by both coverages. The adsorbate's atoms vibrate harmonically on a rigid slab, with imaginary modes and those under 50 cm⁻¹ raised to that, which understates the entropy of what is loosely bound.", "°C": [200, 300, 400], "forward": {"rev-vdW-DF2_zero_point_change_to_the_top_eV": -0.02, "rev-vdW-DF2_prefactor_over_the_top_at_300_°C_per_s": "3.3e+12", "log10_rate_constant_per_s": {"rev-vdW-DF2": [5.8, 7.0, 7.8], "r²SCAN+rVV10": [4.5, 5.9, 6.9], "optB88-vdW": [6.3, 7.4, 8.1], "RPBE": [7.9, 8.7, 9.3], "range": [3.4, 2.8, 2.4], "range_without_RPBE": [1.8, 1.5, 1.2]}}, "backward": {"rev-vdW-DF2_zero_point_change_to_the_top_eV": -0.01, "rev-vdW-DF2_prefactor_over_the_top_at_300_°C_per_s": "1.1e+12", "log10_rate_constant_per_s": {"rev-vdW-DF2": [1.9, 3.7, 4.9], "r²SCAN+rVV10": [0.6, 2.6, 4.0], "optB88-vdW": [1.8, 3.6, 4.8], "RPBE": [1.3, 3.2, 4.5], "range": [1.3, 1.1, 0.9], "range_without_RPBE": [1.3, 1.1, 0.9]}}}, "in_rev-vdW-DF2": {"apart": {"Ni(iPr-dad)*": "Ni to 2 Ni and 4 Si; N to 1 Si (×2)", "Ni*": "Ni to 3 Ni and 4 Si", "iPr-dad*": "N to 1 Si (×2)"}, "along_the_path": {"before": {"eV_against_the_top_on_the_structures_mesh": -0.55, "parting_Ni1–N12_Å": 2.04, "bonded": "Ni to 3 Ni and 4 Si; N to 1 Si (×2)"}, "top": {"eV_against_the_top_on_the_structures_mesh": 0.0, "parting_Ni1–N12_Å": 2.71, "bonded": "Ni to 3 Ni and 4 Si; N to 1 Si (×2); C to 1 Si"}, "after": {"eV_against_the_top_on_the_structures_mesh": -0.08, "parting_Ni1–N12_Å": 3.26, "bonded": "Ni to 3 Ni and 4 Si; N to 1 Si (×2); C to 1 Si"}}, "at_the_top": {"bonds_to_the_slab_Å": {"Ni1–Si(s)": [2.18, 2.27, 2.27, 2.29], "Ni1–Ni(s)": [2.53, 2.53, 2.6], "N12–Si(s)": [1.8], "C13–Si(s)": [2.09], "N17–Si(s)": [1.94]}, "own_bonds_Å": {"C2–C6": 1.53, "C6–C8": 1.53, "C6–N12": 1.49, "N12–C13": 1.47, "C13–C15": 1.47, "C15–N17": 1.31, "N17–C18": 1.49, "C18–C20": 1.52, "C18–C24": 1.53}, "bader_charge_e": -1.73, "bader_charges_e": {"Ni1": -0.36, "C2": 0.01, "C6": 0.34, "C8": 0.02, "N12": -1.3, "C13": -0.11, "C15": 0.57, "N17": -1.35, "C18": 0.3, "C20": 0.01, "C24": 0.02}, "work_function_eV": {"clean": 4.74, "with_it": 3.73}, "d_band_centre_of_the_bonded_atoms_when_clean_eV": -2.66, "largest_move_of_a_slab_atom_Å": 0.39, "wavenumbers_cm-1": "40 52 60 67 87 99 133 160 183 210 213 215 223 228 236 254 266 287 300 345 383 394 426 449 474 552 609 665 819 826 848 896 899 905 917 921 931 954 1018 1057 1100 1115 1119 1130 1150 1157 1281 1286 1311 1326 1343 1346 1351 1363 1367 1378 1423 1430 1432 1434 1443 1445 1448 1454 1506 2882 2904 2925 2932 2933 2940 2948 2992 2996 3001 3006 3008 3009 3014 3017 3019", "structure_Å": "Ni1 0.00 0.00 0.49; C2 2.80 -2.88 3.53; H3 3.63 -2.30 3.97; H4 3.20 -3.51 2.73; H5 2.40 -3.53 4.32; C6 1.68 -1.97 3.01; H7 0.85 -2.63 2.68; C8 1.13 -1.04 4.09; H9 1.92 -0.36 4.47; H10 0.31 -0.43 3.69; H11 0.76 -1.62 4.94; N12 2.05 -1.22 1.78; C13 3.21 -0.32 1.89; H14 3.98 -0.78 2.53; C15 2.99 1.05 2.39; H16 3.70 1.38 3.16; N17 2.09 1.91 2.00; C18 1.86 3.16 2.79; H19 1.67 3.94 2.03; C20 3.03 3.62 3.64; H21 2.80 4.62 4.03; H22 3.95 3.70 3.04; H23 3.22 2.96 4.50; C24 0.58 2.96 3.60; H25 0.30 3.91 4.09; H26 -0.26 2.66 2.95; H27 0.72 2.19 4.37; Si(s) -0.05 0.00 -1.69; Ni(s) -1.10 -1.94 -0.70; Ni(s) 2.15 0.06 -0.97; Ni(s) -1.11 1.95 -0.66; Si(s) -2.24 -0.01 0.12; Si(s) 1.37 -1.80 0.22; Si(s) 1.26 1.87 0.25; Si(s) 4.23 -0.04 0.09"}}, "notes": ["Whatever has over nine atoms other than H is in a wider cell than the rest. Each energy is taken against its own cell's clean slab."], "doubts": ["Some of these results are doubtful; see the notes after them."], "notes_on_the_results": {"doubts": ["On a rigid slab the saddle has no imaginary mode, so its lowest one is left out of the rates."]}, "run_times": ["a search for a fragment's poses with the learned potential PET-MAD (171 atoms): 1,567 s on 16 vCPUs (AMD EPYC).", "a search for a step's saddles with the learned potential PET-MAD (171 atoms): 6,700 s on 16 vCPUs (AMD EPYC).", "rev-vdW-DF2 search for a saddle and its ends in our DFT code, with the learned potential PET-MAD choosing the steps, 2 runs (171 atoms): 1,965 to 7,303 s each on 16 vCPUs (Intel Xeon).", "rev-vdW-DF2 relaxation of a slab in our DFT code (144 atoms): 56 s on 16 vCPUs (AMD EPYC).", "rev-vdW-DF2 single point on a slab in our DFT code, with a search for lower electronic states, 3 runs (144 to 171 atoms): 43 to 505 s each on 16 vCPUs (AMD EPYC).", "r²SCAN+rVV10 single point on a slab in our DFT code, with a search for lower electronic states, 2 runs (144 to 171 atoms): 229 to 275 s each on 16 vCPUs (AMD EPYC).", "optB88-vdW single point on a slab in our DFT code, with a search for lower electronic states, 2 runs (144 to 171 atoms): 49 to 114 s each on 16 vCPUs (AMD EPYC).", "RPBE single point on a slab in our DFT code, with a search for lower electronic states, 2 runs (144 to 171 atoms): 35 to 45 s each on 16 vCPUs (AMD EPYC).", "searches for saddles and their ends with a learned potential, and not DFT (171 atoms): 45 s on one shared H100.", "rev-vdW-DF2 force constants of an adsorbate by finite differences in our DFT code, 5 runs (171 atoms): 864 to 1,652 s each on 16 vCPUs (AMD EPYC, Intel Xeon)."]}